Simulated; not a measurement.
{"formula": "GeO", "space_group": "P2_12_12_1", "property": "phonon spectrum", "method": {"name": "harmonic phonons by finite displacements in r²SCAN", "program": "The DFT code for the forces and phonopy 4.13 for the dynamical matrices, with our own scripts for the force constants, their interpolation and the sums", "known_error": "In our tests of r²SCAN on insulators without moments, the highest optical frequency at Γ, without any longitudinal shift, was typically 1.3% from the measured one (91 crystals) and the entropy at 298 K 1.2% (62), with nine in ten within about 6 and 4%, but one soft polar mode was 30% too low. Those tests had phonopy's usual interpolation, and not this one, which hasn't been tested against measurement. It's least sure for the softest sound waves, which it can make too stiff or too soft, and so for the displacements, above all in layers, chains or molecules."}, "notes": ["The force constants are from frozen waves at 8 distinct wavevectors, on a superlattice that is at least 9 Å across. One further wave was calculated apart, and the interpolation doesn't use it.", "The LO–TO splitting is from Born charges and ε∞ found by perturbation theory with r²SCAN.", "The optical frequencies at Γ are without the shift of the longitudinal modes.", "On a superlattice under 10 Å across the displacements may be off by 5% or more, since it has few of the long waves on which they rest.", "The sums over the modes are given whether or not the crystal survives to each temperature, and leave out anharmonicity and thermal expansion.", "An instability between the calculated wavevectors could be missed, as could a weak one to a uniform strain.", "The Debye temperature is that of a Debye spectrum with the same mean frequency, and can lie far from the usual one, which rests on the sound waves.", "Wavevectors q are in the reciprocal axes of the conventional cell.", "The remaining notes are on the crystal's structure and ground state.", "The gap in r²SCAN is typically 20 to 30% too narrow, by our tests."], "caution": "The crystal's structure or ground state is in some doubt; see the notes after the results.", "structure": {"cell": {"a": 4.622, "b": 5.033, "c": 10.605}, "sites": [["Ge", "4a", 0.1152, 0.0017, 0.4859], ["Ge", "4a", 0.2163, 0.7164, 0.7533], ["O", "4a", 0.013, 0.5307, 0.1889], ["O", "4a", 0.2127, 0.6589, 0.9364]], "relaxed_in": "r²SCAN", "starting_structure": "a calculated one from the Alexandria database"}, "values": {"has_imaginary_modes": false, "highest_frequency_cm-1": 684, "optical_frequencies_at_gamma_cm-1": [37, 48, 87, 94, 98, 116, 118, 128, 128, 139, 142, 155, 156, 170, 180, 198, 200, 205, 230, 243, 254, 267, 268, 276, 302, 314, 339, 340, 373, 389, 389, 403, 404, 410, 430, 443, 465, 498, 500, 537, 556, 576, 620, 625, 661], "highest_longitudinal_frequency_at_gamma_cm-1": 663, "frequencies_at_zone_boundary_cm-1": {"q = (0, 0, 1/2)": [20, 20, 34, 34, 75, 75, 85, 85, 120, 120, 130, 130, 143, 143, 152, 152, 167, 167, 207, 207, 222, 222, 255, 255, 260, 260, 297, 297, 322, 322, 354, 354, 391, 391, 409, 409, 438, 438, 481, 481, 516, 516, 569, 569, 592, 592, 650, 650], "q = (1/2, 0, 0)": [50, 50, 72, 72, 76, 76, 109, 109, 120, 120, 136, 136, 141, 141, 152, 152, 175, 175, 190, 190, 213, 213, 252, 252, 270, 270, 317, 317, 330, 330, 349, 349, 389, 389, 412, 412, 421, 421, 436, 436, 494, 494, 577, 577, 625, 625, 684, 684], "q = (0, 1/2, 1/2)": [51, 51, 59, 59, 82, 82, 92, 92, 118, 118, 130, 130, 145, 145, 165, 165, 180, 180, 201, 201, 226, 226, 247, 247, 271, 271, 276, 276, 331, 331, 366, 366, 405, 405, 407, 407, 422, 422, 456, 456, 491, 491, 575, 575, 630, 630, 669, 669], "q = (1/2, 0, 1/2)": [53, 53, 78, 78, 86, 86, 93, 93, 122, 122, 129, 129, 144, 144, 152, 152, 183, 183, 195, 195, 210, 210, 255, 255, 267, 267, 317, 317, 332, 332, 333, 333, 400, 400, 414, 414, 418, 418, 434, 434, 500, 500, 570, 570, 630, 630, 682, 682], "q = (0, 1/2, 0)": [53, 53, 67, 67, 82, 82, 95, 95, 102, 102, 137, 137, 146, 146, 167, 167, 176, 176, 202, 202, 229, 229, 239, 239, 274, 274, 285, 285, 330, 330, 369, 369, 393, 393, 413, 413, 422, 422, 458, 458, 486, 486, 578, 578, 627, 627, 670, 670], "q = (1/2, 1/2, 0)": [62, 62, 77, 77, 85, 85, 112, 112, 115, 115, 132, 132, 154, 154, 160, 160, 185, 185, 196, 196, 235, 235, 241, 241, 272, 272, 293, 293, 335, 335, 346, 346, 388, 388, 396, 396, 432, 432, 443, 443, 492, 492, 504, 504, 639, 639, 647, 647], "q = (1/2, 1/2, 1/2)": [69, 69, 69, 69, 90, 90, 90, 90, 128, 128, 128, 128, 160, 160, 160, 160, 194, 194, 194, 194, 234, 234, 234, 234, 279, 279, 279, 279, 334, 334, 334, 334, 408, 408, 408, 408, 427, 427, 427, 427, 500, 500, 500, 500, 643, 643, 643, 643]}, "dispersion_cm-1": {"(ζ, 0, 0)": {"ζ = 0": [0, 0, 0, 37, 48, 87, 94, 100, 116, 118, 128, 128, 139, 142, 155, 160, 171, 180, 198, 200, 205, 230, 243, 254, 267, 268, 281, 302, 314, 339, 342, 373, 389, 389, 403, 405, 410, 430, 443, 498, 500, 537, 544, 576, 601, 620, 661, 663], "ζ = 1/4*": [30, 35, 57, 59, 62, 92, 101, 104, 115, 116, 128, 130, 143, 151, 154, 157, 168, 174, 191, 204, 208, 222, 248, 257, 261, 270, 294, 314, 322, 336, 344, 357, 388, 389, 402, 409, 414, 434, 447, 466, 483, 522, 559, 580, 614, 623, 673, 674], "ζ = 1/2": [50, 50, 72, 72, 76, 76, 109, 109, 120, 120, 136, 136, 141, 141, 152, 152, 175, 175, 190, 190, 213, 213, 252, 252, 270, 270, 317, 317, 330, 330, 349, 349, 389, 389, 412, 412, 421, 421, 436, 436, 494, 494, 577, 577, 625, 625, 684, 684]}, "(0, ζ, 0)": {"ζ = 0": [0, 0, 0, 37, 48, 87, 95, 98, 116, 118, 128, 129, 139, 143, 155, 156, 170, 180, 198, 200, 205, 231, 243, 254, 267, 269, 276, 302, 314, 339, 340, 373, 389, 389, 404, 405, 410, 430, 465, 498, 500, 525, 556, 576, 599, 625, 628, 661], "ζ = 1/4*": [30, 41, 49, 56, 59, 90, 96, 97, 108, 110, 124, 143, 143, 151, 156, 161, 171, 182, 198, 200, 213, 229, 241, 258, 260, 272, 278, 300, 323, 333, 357, 367, 385, 393, 403, 410, 415, 442, 466, 468, 484, 512, 564, 579, 615, 627, 647, 668], "ζ = 1/2": [53, 53, 67, 67, 82, 82, 95, 95, 102, 102, 137, 137, 146, 146, 167, 167, 176, 176, 202, 202, 229, 229, 239, 239, 274, 274, 285, 285, 330, 330, 369, 369, 393, 393, 413, 413, 422, 422, 458, 458, 486, 486, 578, 578, 627, 627, 670, 670]}, "(0, 0, ζ)": {"ζ = 0": [0, 0, 0, 37, 48, 87, 94, 98, 116, 118, 128, 128, 139, 142, 155, 156, 170, 180, 198, 203, 205, 230, 243, 254, 268, 268, 276, 314, 315, 339, 339, 373, 389, 396, 403, 410, 430, 443, 465, 496, 500, 537, 556, 576, 576, 620, 625, 661], "ζ = 1/4*": [11, 20, 26, 37, 51, 85, 86, 105, 113, 117, 123, 137, 142, 142, 150, 156, 164, 177, 202, 203, 214, 228, 248, 255, 263, 266, 284, 309, 317, 331, 346, 366, 389, 394, 406, 411, 433, 441, 470, 492, 505, 529, 561, 575, 581, 607, 638, 658], "ζ = 1/2": [20, 20, 34, 34, 75, 75, 85, 85, 120, 120, 130, 130, 143, 143, 152, 152, 167, 167, 207, 207, 222, 222, 255, 255, 260, 260, 297, 297, 322, 322, 354, 354, 391, 391, 409, 409, 438, 438, 481, 481, 516, 516, 569, 569, 592, 592, 650, 650]}}, "density_of_states": {"bin_width_cm-1": 40, "percent_of_modes": [1, 9, 9, 13, 7, 7, 8, 4, 7, 5, 9, 3, 5, 2, 2, 4, 4, 0]}, "mean_frequency_cm-1": 290, "mean_frequency_by_element_cm-1": {"Ge": 183, "O": 397}, "debye_temperature_of_the_mean_frequency_K": 556, "widest_gap_cm-1": 7, "branch_groups": [{"branches": 32, "range_cm-1": [0, 373], "kinetic_energy_percent": {"Ge": 70, "O": 30}}, {"branches": 16, "range_cm-1": [380, 684], "kinetic_energy_percent": {"O": 90, "Ge": 10}}], "zero_point_energy_meV_per_atom": 53.9, "vibrational_free_energy_meV_per_atom": {"50 K": 53, "100 K": 51, "200 K": 38, "298 K": 16, "600 K": -88, "1000 K": -283}, "vibrational_entropy_J_per_K_mol_atoms": {"50 K": 2.5, "100 K": 7.6, "200 K": 17.2, "298 K": 24.8, "600 K": 40.4, "1000 K": 52.7}, "isochoric_heat_capacity_J_per_K_mol_atoms": {"50 K": 4.7, "100 K": 10.3, "200 K": 17.3, "298 K": 20.6, "600 K": 23.7, "1000 K": 24.5}, "isochoric_specific_heat_at_298_K_J_per_g_K": 0.465, "mean_on_site_force_constant_N_per_m": {"Ge": 199, "O": 174}, "rms_displacement_along_one_axis_at_298_K_Å": {"Ge": 0.104, "O": 0.111}, "rms_displacement_along_one_axis_at_0_K_Å": {"Ge": 0.044, "O": 0.061}, "rms_displacement_by_axis_at_298_K_Å": {"Ge": {"a": 0.105, "b": 0.113, "c": 0.093}, "O": {"a": 0.118, "b": 0.114, "c": 0.098}}}, "measured": ["Measured on GeO (phase not stated): standard entropy 50 J/(mol K) (298.15 K, brown form).", "Measured on GeO (phase not stated): standard entropy 50 J/(mol K), or 25 J/(K·mol of atoms) (298.15 K, brown form)."], "ground_state": {"method": "r²SCAN", "program": "dft", "energy_above_hull_meV_per_atom": 190, "magnetic_order": "none"}, "notes_on_the_results": {"notes": ["For the interpolation, each force constant, apart from the dipoles' part, which is summed by Ewald's method, is shared among its pair's periodic images, with weights that fall as the seventh power of their distance, and the shares are then adjusted to meet Born and Huang's conditions of rotational invariance and zero stress. That leaves the modes at the superlattice's own wavevectors as they were calculated.", "Calculated apart, the lowest mode is 24 cm⁻¹ at q = (0, 1/6, 0), where the interpolation gives 20.", "The zone's boundary is listed only where a wave doubles the cell. The softest mode there has 84% of its kinetic energy on Ge and 16% on O, and moves the atoms mostly along a.", "The dispersion's lines are in the reciprocal axes of the conventional cell, and run from Γ up to the wave that doubles the primitive cell. A point with * is interpolated, which is least sure for the lowest branches, and can make a real mode imaginary, or an imaginary one real. At ζ = 0 the longitudinal modes have their shift for that direction. On a superlattice under 10 Å across, a low mode with * can be off by half or more, as one was in our test of HfVGe.", "The remaining notes are on the crystal's structure and ground state.", "Another structure of this formula, one built by analogy with a form of PbO, in space group Pca2_1, whose strongest bonds, judged by their lengths, form layers, lies 47 meV per atom below the crystal."]}, "run_times": {"this_property": ["r²SCAN single point, 2 runs (16 atoms): 26 s (126 k-points) and 32 s (128 k-points) on 4 vCPUs (AMD EPYC).", "r²SCAN single point, 121 runs: from 8 s (16 atoms, 128 k-points) to 1.9 min (96 atoms, 21 k-points) on 16 vCPUs, summing to 62 min.", "r²SCAN DFPT permittivity and Born charges with their ground state (16 atoms, 100 k-points, further k-points of its own for the field's response): 4.9 min on 4 vCPUs (Intel Xeon Platinum 8124M).", "phonopy, phonon spectrum and thermal properties from given force constants (16 atoms): 6 s on 4 vCPUs (Intel Xeon).", "phonopy, phonon spectrum and thermal properties from given force constants (16 atoms): 23 s on 1 vCPU (Intel Xeon).", "phonopy, phonon density of states from given force constants (16 atoms): 5 s on 1 vCPU (Intel Xeon).", "phonopy, phonon dispersion from given force constants (16 atoms): 1 s on 1 vCPU (Intel Xeon).", "Together these used 17 vCPU-hours."]}}